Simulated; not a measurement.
{"film": "amorphous Ga₂O₃", "defect": "a proton", "series": "Protons in whole cells of amorphous In–Ga–Zn oxides, from film to film", "method": "Plane-wave PAW DFT in our DFT code, at the one k-point (¼, ¼, ¼) and at the film's own fixed lattice. r²SCAN found the structures, with the middle of a smooth cutoff at 330 eV in the searches and then at 540 eV. HSE06, DD-PBE0 and HISS are single points at those structures, at 510 eV. DD-PBE0 has 1/ε∞ = 0.307 of exact exchange, by the film's calculated ε∞, and HISS is a double range-separated hybrid. An even number of electrons was relaxed without spin, and then tested for a lower magnetic state in r²SCAN, but not in the hybrids. \"HSE06, relaxed\" has each structure converged again in HSE06. The search alone was at the k-point (½, ½, ½). A site is named by the metals about its O in the perfect film. The proton was relaxed from three starts on every O, and from more on the lower ones, with no anneal of the film. The hydride was relaxed in holes throughout the cell, and again about the lowest. A minimum or a hop wasn't kept if its atoms that move over 0.5 Å are 20 or more, and form a chain across the cell, and so join their own images. A glass can relax for good when it's disturbed. So at low or limiting minima the defect was undone and the film relaxed, and any gain of over 0.05 eV was added back there, and at each minimum that is nearer to that film than to the first. That test can miss a gain, so a low site may still owe some of its depth to one. It can also find a gain that a form hadn't taken, which puts that form too high. At −1, H was also searched throughout the cell as a hydroxyl beside two electrons that metals trap, mostly by drawing two metals together as the O between them made way. That search was at (¼, ¼, ¼), and passed over any form whose undoing left the glass itself lower. Each such form has its own correction for images. It had no hops, so how fast it arises is unknown. Hops between those minima were then tried in rounds, the likeliest to carry the flow first, by nudged elastic bands or from guessed saddles, and each saddle was converged and relaxed down both sides. It gets the lesser of their gains, and lies no lower than either. A converged elastic band also joins its own ends, at its top, and a low one that failed to was run longer, with twice the images. A band can step over a narrow saddle or a gain, or pass through a minimum or a hop that spans the cell, and so may join its ends too low. The search paired only minima whose O lie within 3.5 Å in the perfect film, and tried at most two hops between two O. But the film can shift two O together, so a last stage also allowed pairs whose O lie further apart, and any hop that was guessed to be low. It tried those that were likely to lower the way across, in up to six rounds. The long-range barrier is the top of the lowest way that was found from a site to its own periodic image, over the cell's lowest site, without the zero-point energy. The diffusivity D is that of one defect in equilibrium on the whole periodic network, as the mean of three axes. The search aims at the lowest way in any direction, so D is often that of one channel, which repeats from cell to cell. Rates are from harmonic transition-state theory with quantum modes and no thermal expansion, times Skodje and Truhlar's tunnelling factor for a parabolic barrier. A prefactor is one saddle's rate divided by exp(−barrier/kT), so it includes the zero-point energy, which the barrier leaves out. Every method's rate has r²SCAN's prefactor, in which any other mode within 15 cm⁻¹ of zero counts as 15. The modes are the whole cell's, at the search's settings. A site's share of the time includes its vibrations' free energy, and a rate from the lowest site counts only for that site's share. Only the sites and saddles that matter most were converged at 540 eV, and have their own hybrids and modes. The rest keep the search's energies, moved as those moved on average, though a hybrid can reorder them by a few tenths of an eV. A linear fit of ours, of the hybrids' energies to interatomic distances, then picked any further minima of charge +1 that a hybrid might put under the lowest, and up to three of those were converged too. One was passed over if it lay in another relaxed film, or if its own or a neighbour's undoing showed a gain in r²SCAN, or by that fit one of over half its depth in a hybrid. No value is the fit's. It also picked saddles to converge, where their assumed heights made a hybrid's way across seem too low or too high. A step's free energy is never taken as lower than that of either end. Where unconverged minima more than halved D in that way, the weightiest were converged too. A missed hop would make D too low, and a missed deeper site too high. A real film also has rarer and deeper sites than one cell, and other defects that trap, so fewer defects should move more slowly there. A formation energy has the Fermi level at the same method's conduction edge, with the atoms at rest, counts O from ½O₂ and H from ½H₂, and has Kumagai and Oba's correction for a charge's images, as the mean over the cell's converged structures at that charge. The level is the Fermi level at which the lowest forms that were found at the two charges tie, wherever they lie in the cell. It's counted from that edge, so one in the gap is negative. D at the edge is for the Fermi level at the conduction edge, if the proton freely becomes the cell's lowest hydride or, where that was searched, its lowest hydroxyl beside two trapped electrons, which are assumed not to move. It counts H's own three modes in each. A hydride can in fact hop, which may raise it by several decades where the (+1/−1) level is in the gap, while a lower form at −1 would lower it. In, Ga and Zn count as bonded to O within 2.65, 2.35 and 2.5 Å, and to H within 2.45, 2.2 and 2.25. A bond to O is broken or made if it passes that by 0.15 Å on both sides.", "film's_making": "The film is modelled by 8 cubic, periodic and stoichiometric cells of 180 atoms, with no surface and no hydrogen of their own. A learned potential cooled each from a melt, at 10 K/ps from 1,900 to 700 K, at no pressure. r²SCAN relaxed the cells to zero pressure, though a cube keeps a shear stress of about 1 GPa, and aged them: it put a vacancy (neutral, and +2) or a proton at each O, or a hydride beside each metal atom, relaxed, undid that and relaxed again, and kept any form that was over 0.04 eV lower with no O–O or metal–metal bond. A wider search can still find lower ones. A sputtered or ALD film isn't made so, and its structure may differ.", "known_errors": "In six cells of different compositions, r²SCAN's search went on with more starts at every O and about 70% more hops, but within its limits on which minima it pairs. That moved the barrier by at most 0.04 eV (3%), and D at 300 °C by at most 0.4 of a decade. An anneal by a learned potential, of 32 ps at up to 900 K, then led to a deeper site in two, by 0.12 and 0.18 eV (9 and 15% of the barrier, and about a decade in D), or in all six, by up to 0.5, if changes that span the cell count. In 14 cells the lowest site and the two weightiest saddles were converged again in a cell eight times as large, in r²SCAN at the lower cutoff and with no new search. The heights of 27 saddles moved by 0.12 eV (root mean square; 9% of the mean barrier), and by up to 0.3, while 1 didn't converge. None of those cells was of lowered density. Some of a site's depth in a hybrid may be a gain of the film's that r²SCAN lacks. The remaining tests were of single hops in such films. At the full cutoff and with opposite finite differences, 12 hops' r²SCAN prefactors moved by 0.08 of a decade (root mean square; 20%), but the harmonic approximation itself wasn't tested. At the same structures, 31 r²SCAN barriers differed in VASP by 0.05 eV (root mean square; 6%). Against the RPA at the same structures, 36 barriers of defects with H were on average 12% lower in r²SCAN, and 7 to 8% in HSE06 and DD-PBE0, while HISS's scattered by 12%. For 24 of bare vacancies, the root mean square difference was 5% in HSE06 and DD-PBE0, 10% in r²SCAN and 14% in HISS.", "lab_check": "For H⁺ in crystalline In₂O₃, HSE06's diffusivity at 450 °C was 6 times the measured one, within our bar of 30 times, but its activation energy was 44% (0.21 eV) too high, which misses our bar of 25%. In amorphous InGaZnO₄, HSE06's diffusivity (a geometric mean of eight cells) was off from four measured ones by a factor of 12 (from the logarithms' root mean square), within the bar of 30, being about 12 times too low at 100 °C and 19 times too high at 400. Its activation energy was 54% (0.44 eV) over the slope through those four, which misses the bar of 25%, and the other methods' were 46 to 68% over. The search was widened after the first comparison, in which HSE06 had a factor of 14 and 61%. The four are from one study, by way of a later paper's figure, of films rich in H whose ratio we took to be 1:1:1, and don't lie on one line: deuterium's slope up to 200 °C is 0.89 eV, and H's from 300 °C is 1.29. In crystalline ZnO, where we set no bar as measured slopes disagree, HSE06's diffusivity at 300 °C was about 85 times two measured ones, which traps may lower. Models of films' anneals and transistors' drift that were built on like calculations have missed their tests against measurements.", "cell": {"name": "cell 3", "atoms": "Ga72 O108", "side_Å": 12.74, "film's_density_g/cm³": 5.26, "defects_per_cm³": "5e+20"}, "search": "480 relaxations and 376 tried hops (16 of them in the last stage) gave 324 minima and 286 saddles that were kept. Of those, 7 sites and 16 tops were converged at 540 eV and kept, which in r²SCAN at 300 °C have 97% of the defect's time and 92% of the resistance. The main ones are given.", "lowest_sites": [{"site": "O 84 (Ga3)", "hydrogen": [{"nearest_O_Å": 0.979, "next_O_Å": 1.83, "between_those_O_Å": 2.68, "nearest_O's_metals": "Ga at 1.89 Å (5 O), Ga at 1.97 Å (6 O)", "Bader_charge_e": 0.62}], "film's_change": {"furthest_move": "O by 0.40 Å"}, "over_the_lowest_eV": {"r²SCAN": 0.0, "HSE06": 0.0, "DD-PBE0": 0.01, "HISS": 0.04, "HSE06, relaxed": 0.0}, "share_of_the_defect's_time_in_r²SCAN": {"100 °C": "85%", "400 °C": "51%"}}, {"site": "O 84 (Ga3)", "hydrogen": [{"nearest_O_Å": 0.974, "next_O_Å": 1.89, "between_those_O_Å": 2.71, "nearest_O's_metals": "Ga at 1.92 Å (5 O), Ga at 2.05 Å (6 O)", "Bader_charge_e": 0.6}], "film's_change": {"furthest_move": "O by 0.64 Å", "move_over_0.5_Å": "2 O and 1 Ga", "bonds_broken": "1 Ga–O", "bonds_made": "1 Ga–O"}, "over_the_lowest_eV": {"r²SCAN": 0.04, "HSE06": 0.02, "DD-PBE0": 0.0, "HISS": 0.0, "HSE06, relaxed": 0.02}, "share_of_the_defect's_time_in_r²SCAN": {"100 °C": "8%", "400 °C": "11%"}}], "lowest_way_across_in_r²SCAN": {"steps": 17, "sites": "O 138 (Ga3), O 79 (Ga4), O 168 (Ga3), O 160 (Ga2), O 125 (Ga3), O 139 (Ga3), O 135 (Ga3), O 92 (Ga3), O 96 (Ga3), O 92 (Ga3), O 138 (Ga3)"}, "limiting_steps": [{"step": "the proton moves to another O", "top": "a saddle", "sites": ["Ga3", "Ga3"], "H_moves_Å": 2.33, "film's_change": {"furthest_move": "O by 0.93 Å", "move_over_0.5_Å": "2 O and 1 Ga", "bonds_broken": "1 Ga–O", "bonds_made": "2 Ga–O"}, "hydrogen": [{"nearest_O_Å": 1.151, "next_O_Å": 1.24, "between_those_O_Å": 2.33, "nearest_O's_metals": "Ga at 1.80 Å (4 O), Ga at 1.84 Å (5 O)", "Bader_charge_e": 0.63}], "atoms_within_3.5_Å_of_the_moving_H_xyz": "H 0.00 0.00 0.00; O 1.12 0.20 0.16; O -0.97 -0.39 -0.66; Ga 0.13 -1.66 -1.38; Ga 1.25 1.71 -0.82; Ga 2.24 -1.04 0.94; O 0.95 -2.49 0.12; O -0.16 1.16 2.52; Ga -2.72 0.20 -0.70; Ga -1.85 0.31 2.26; O -2.52 1.27 0.84; O -0.19 2.61 -1.58; O 1.28 -1.25 2.52; Ga -0.12 -2.55 1.79; O 1.21 2.97 0.57; O 1.14 -1.19 -2.84; O -1.34 -1.39 2.67; O 2.54 1.26 -2.01", "imaginary_wavenumber_cm⁻¹": 454, "over_the_lowest_site_eV": {"r²SCAN": 1.06, "HSE06": 1.06, "DD-PBE0": 1.11, "HISS": 1.19, "HSE06, relaxed": 1.05}, "prefactor_from_r²SCAN's_lowest_site_THz": {"100 °C": 240.0, "200 °C": 120.0, "300 °C": 79.0, "400 °C": 59.0}, "share_of_the_network's_resistance_in_r²SCAN": {"100 °C": "93%", "400 °C": "60%"}, "sets_the_barrier_in": ["r²SCAN", "HSE06", "DD-PBE0", "HISS", "HSE06, relaxed"]}, {"step": "the proton moves to another O", "top": "a saddle", "sites": ["Ga3", "Ga3"], "H_moves_Å": 1.17, "film's_change": {"furthest_move": "Ga by 1.11 Å", "move_over_0.5_Å": "1 Ga and 1 O", "bonds_broken": "2 Ga–O", "bonds_made": "2 Ga–O"}, "hydrogen": [{"nearest_O_Å": 1.112, "next_O_Å": 1.28, "between_those_O_Å": 2.3, "nearest_O's_metals": "Ga at 1.83 Å (5 O), Ga at 1.85 Å (5 O)", "Bader_charge_e": 0.63}], "atoms_within_3.5_Å_of_the_moving_H_xyz": "H 0.00 0.00 0.00; O -0.61 -0.37 0.86; O 0.11 0.79 -1.00; Ga -1.77 1.00 0.38; Ga 1.80 1.61 -0.45; Ga 0.46 -0.39 -2.40; Ga 0.03 -1.61 2.04; O -1.14 -1.58 -1.85; O 2.75 0.02 -0.07; Ga -2.06 -1.89 -0.28; O 1.40 2.00 1.44; O 1.23 -2.48 0.93; O -3.08 -0.38 0.12; O -1.29 2.42 1.52; O 1.54 -0.72 2.79; Ga 2.81 -1.49 0.95; O -1.37 -2.86 1.18; O 1.80 -1.75 -2.35; O 2.11 0.76 -2.68", "imaginary_wavenumber_cm⁻¹": 295, "over_the_lowest_site_eV": {"r²SCAN": 0.91, "HSE06": 0.94, "DD-PBE0": 1.01, "HISS": 1.13, "HSE06, relaxed": 0.93}, "prefactor_from_r²SCAN's_lowest_site_THz": {"100 °C": 150.0, "200 °C": 80.0, "300 °C": 53.0, "400 °C": 40.0}, "share_of_the_network's_resistance_in_r²SCAN": {"100 °C": "3%", "400 °C": "15%"}}, {"step": "the proton turns on its O", "top": "a saddle", "sites": ["Ga3"], "H_moves_Å": 2.42, "film's_change": {"furthest_move": "O by 0.59 Å", "move_over_0.5_Å": "1 O"}, "hydrogen": [{"nearest_O_Å": 0.973, "next_O_Å": 1.84, "between_those_O_Å": 2.58, "nearest_O's_metals": "Ga at 1.87 Å (4 O), Ga at 2.01 Å (6 O)", "Bader_charge_e": 0.59}], "atoms_within_3.5_Å_of_the_moving_H_xyz": "H 0.00 0.00 0.00; O 0.55 -0.35 -0.72; O -0.25 1.72 0.60; Ga 0.10 1.40 -1.61; Ga 1.11 -1.93 0.09; O -0.17 -0.91 2.05; Ga -0.22 0.92 2.24; O -2.42 -0.82 -0.03; Ga -1.64 -1.79 1.25; O -1.72 0.76 -2.00; O -0.45 -2.89 0.33; O 1.91 2.13 -1.49; Ga -3.12 0.74 -0.68; O 3.37 -0.09 0.27; O 2.08 -2.13 1.64; Ga -1.31 -0.66 -3.13; O 0.44 0.59 -3.38", "imaginary_wavenumber_cm⁻¹": 183, "over_the_lowest_site_eV": {"r²SCAN": 0.86, "HSE06": 0.93, "DD-PBE0": 1.01, "HISS": 1.17, "HSE06, relaxed": 0.93}, "prefactor_from_r²SCAN's_lowest_site_THz": {"100 °C": 24.0, "200 °C": 19.0, "300 °C": 17.0, "400 °C": 15.0}, "share_of_the_network's_resistance_in_r²SCAN": {"100 °C": "3%", "400 °C": "9%"}}], "long-range_barrier_eV": {"r²SCAN": 1.05, "HSE06": 1.06, "DD-PBE0": 1.11, "HISS": 1.19, "HSE06, relaxed": 1.05}, "its_range_across_methods": {"eV": 0.14, "percent_of_their_mean": 13}, "that_barrier_plus_the_lowest_site's_formation_energy_eV": {"r²SCAN": 0.65, "HSE06": 0.85, "DD-PBE0": 1.36, "HISS": 1.17, "HSE06, relaxed": 0.87}, "level_(+1/−1)_between_the_lowest_forms,_with_H⁻_alone_at_−1,_from_the_conduction_edge_eV": {"r²SCAN": 0.5, "HSE06": 0.28, "DD-PBE0": -0.24, "HISS": -0.06, "HSE06, relaxed": 0.26}, "that_level_with_the_lower_of_H⁻_and_a_hydroxyl_beside_two_trapped_electrons_eV": {"r²SCAN": 0.37, "HSE06": 0.15, "DD-PBE0": -0.35, "HISS": -0.13, "HSE06, relaxed": 0.12}, "methods_agree_on_that_one's_sign": false, "diffusivity": {"100 °C": {"log10_of_D_in_cm²/s": {"r²SCAN": -14.2, "HSE06": -14.4, "DD-PBE0": -15.1, "HISS": -16.6, "HSE06, relaxed": -14.3}, "range_in_decades": 2.4, "log10_of_D_at_the_edge": {"r²SCAN": -14.2, "HSE06": -14.4, "DD-PBE0": -24.1, "HISS": -20.1, "HSE06, relaxed": -14.3}, "proton's_over_deuteron's_in_r²SCAN": 3.0}, "200 °C": {"log10_of_D_in_cm²/s": {"r²SCAN": -11.6, "HSE06": -11.8, "DD-PBE0": -12.4, "HISS": -13.5, "HSE06, relaxed": -11.8}, "range_in_decades": 1.9, "log10_of_D_at_the_edge": {"r²SCAN": -11.6, "HSE06": -11.8, "DD-PBE0": -19.4, "HISS": -16.2, "HSE06, relaxed": -11.8}, "proton's_over_deuteron's_in_r²SCAN": 2.3}, "300 °C": {"log10_of_D_in_cm²/s": {"r²SCAN": -10.0, "HSE06": -10.2, "DD-PBE0": -10.6, "HISS": -11.5, "HSE06, relaxed": -10.2}, "range_in_decades": 1.5, "log10_of_D_at_the_edge": {"r²SCAN": -10.0, "HSE06": -10.2, "HSE06, relaxed": -10.2}, "proton's_over_deuteron's_in_r²SCAN": 1.9}, "400 °C": {"log10_of_D_in_cm²/s": {"r²SCAN": -8.8, "HSE06": -9.1, "DD-PBE0": -9.4, "HISS": -10.1, "HSE06, relaxed": -9.0}, "range_in_decades": 1.3, "log10_of_D_at_the_edge": {"r²SCAN": -8.8, "HSE06": -9.1, "DD-PBE0": -14.1, "HISS": -11.9, "HSE06, relaxed": -9.0}, "proton's_over_deuteron's_in_r²SCAN": 1.7}}, "Arrhenius_fit_of_D": {"activation_energy_eV": {"r²SCAN": 0.9, "HSE06": 0.89, "DD-PBE0": 0.95, "HISS": 1.08, "HSE06, relaxed": 0.88}, "log10_of_D0_in_cm²/s": {"r²SCAN": -2.1, "HSE06": -2.3, "DD-PBE0": -2.3, "HISS": -2.0, "HSE06, relaxed": -2.4}}, "notes": ["The defect was undone at 77 minima of charge +1, and the film gained under 0.05 eV at each."], "run_times": ["rough r²SCAN relaxations of a search, in our DFT code, 77 runs (180 atoms): 41 to 236 s each on 4 vCPUs (AMD EPYC, Intel Xeon).", "rough r²SCAN searches for saddles, from guesses or nudged elastic bands, with their descents, in our DFT code, 120 runs (181 atoms): 946 to 5,437 s each on 4 vCPUs (AMD EPYC, Intel Xeon).", "rough r²SCAN searches for saddles, from guesses or nudged elastic bands, with their descents, in our DFT code, 16 runs (181 atoms): 167 to 646 s each on 8 vCPUs (AMD EPYC, Intel Xeon).", "rough r²SCAN relaxations of a search, in our DFT code, 6 runs (180 atoms): 59 to 161 s each on 8 vCPUs (AMD EPYC, Intel Xeon).", "r²SCAN relaxation and single point, in our DFT code, 7 runs (181 atoms): 12 to 20 s each on one H200.", "single points in HSE06, DD-PBE0, HISS, with the search for lower states, in our DFT code, 19 runs (181 atoms): 35 to 58 s each on one H200.", "HSE06 relaxation and single point, in our DFT code, 7 runs (181 atoms): 19 to 33 s each on one H200.", "the whole cell's rough r²SCAN force constants, by finite differences, in our DFT code, 19 runs (181 atoms): 119 to 258 s each on one H200.", "r²SCAN saddle search and single point, in our DFT code, 12 runs (181 atoms): 12 to 25 s each on one H200.", "HSE06 saddle search and single point, in our DFT code, 12 runs (181 atoms): 25 to 41 s each on one H200.", "the molecule H₂ in each method, in our DFT code (2 atoms): 47 s on one H200.", "r²SCAN saddle search and single point, in our DFT code, 4 runs (181 atoms): 743 to 756 s each on 8 vCPUs (Intel Xeon).", "single points in HSE06, DD-PBE0, HISS, with the search for lower states, in our DFT code, 4 runs (181 atoms): 47 to 59 s each on one H100.", "HSE06 saddle search and single point, in our DFT code, 4 runs (181 atoms): 27 to 33 s each on one H100.", "the whole cell's rough r²SCAN force constants, by finite differences, in our DFT code, 4 runs (181 atoms): 127 to 139 s each on one H100."]}